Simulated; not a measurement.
{"formula": "ZrPoO", "space_group": "P4/nmm", "property": "spin–orbit splittings at the band edges", "method": {"name": "r²SCAN with spin–orbit coupling", "program": "dft", "known_error": "In our tests on 11 semiconductors with no atom heavier than tellurium, r²SCAN's split-off energies were typically 5% under the measured ones (in Carrier and Wei, arXiv:cond-mat/0403409), while its gaps are usually too narrow, and its spin splittings have had only one test against measurement (Sakano et al., arXiv:1205.3005)."}, "notes": ["The bands, and so the gap, were made self-consistent with spin–orbit coupling, with no atom moved.", "The remaining notes are on the crystal's structure and ground state.", "Nearly all the compounds of Po from which the hull is built are copies of like elements' compounds, so a missing competing phase is likelier than usual.", "Without spin–orbit coupling, the gap in r²SCAN+rVV10 of a compound of Pb, Bi or Po can be far wider than the real one, as it is in PbTe and Bi₂Te₃.", "With spin–orbit coupling a gap in r²SCAN+rVV10 is usually too narrow, so it needn't be nearer the real one than the gap without."], "structure": {"origin_choice": 2, "cell": {"a": 3.694, "c": 9.264}, "sites": [["Zr", "2c", 0.25, 0.25, 0.1263], ["Po", "2c", 0.25, 0.25, 0.6821], ["O", "2a", 0.75, 0.25, 0]], "relaxed_in": "r²SCAN+rVV10", "starting_structure": "a guess, made by putting other elements into another crystal's structure, with its cell estimated from like compounds, by learned potentials and a fit to DFT's volumes"}, "values": {"r²SCAN_gap_without_the_coupling_eV": 0.49, "r²SCAN_gap_with_the_coupling_eV": 0.0}, "ground_state": {"method": "r²SCAN+rVV10", "program": "dft", "energy_above_hull_meV_per_atom": 24, "magnetic_order": "none"}, "notes_on_the_results": {"notes": ["With the coupling any gap is under 0.05 eV in this functional, so there are no band edges to tell of.", "HSE06 with the coupling keeps a gap, of 0.20 eV.", "The remaining notes are on the crystal's structure and ground state.", "Spin–orbit coupling takes the ground state's density of states at the Fermi level from 0.00 to 0.16 per eV per atom."]}, "run_times": {"this_property": ["r²SCAN single point, 2 runs (6 atoms): 7 s (72 k-points) and 10 s (294 k-points) on 4 vCPUs (Intel Xeon).", "r²SCAN single point with band energies, 2 runs (6 atoms, 196 k-points): 9 s (bands at 17 k-points) and 18 s (bands at 95 k-points) on 4 vCPUs (Intel Xeon).", "r²SCAN+SOC single point with band energies (6 atoms, 100 k-points, with a search for the band edges over many further k-points): 61 s on 16 vCPUs (Intel Xeon).", "Together these used 19 vCPU-minutes."]}}